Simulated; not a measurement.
{"formula": "Pt7InGe2", "space_group": "I4/mmm", "property": "plasma frequency and Fermi velocity", "method": {"name": "r²SCAN", "program": "The DFT code and BoltzTraP2 26.3.1", "known_error": "In our tests on 28 metals, its plasma frequencies missed the measured ones by 13% in the median and were mostly too high, most of all in the magnets Fe and FeSn, at 1.7 and 2.6 times the measured."}, "notes": ["BoltzTraP2 interpolated the bands from 302 irreducible k-points. The sums over the Fermi surface are at 300 K, without spin–orbit coupling. The plasma frequency is Drude's, unscreened. All electrons are taken to have one mean free path λ, which isn't calculated. Correlations that make electrons heavier are left out."], "structure": {"cell": {"a": 4.041, "c": 20.078}, "sites": [["Pt", "2a", 0, 0, 0], ["Pt", "4d", 0, 0.5, 0.25], ["Pt", "8g", 0, 0.5, 0.1011], ["In", "2b", 0, 0, 0.5], ["Ge", "4e", 0, 0, 0.1739]], "relaxed_in": "r²SCAN", "starting_structure": "a calculated one from the Alexandria database"}, "values": {"plasma_frequency_eV": 4.34, "rms_fermi_velocity_1e5_m_per_s": 5.86, "resistivity_times_mean_free_path_1e-16_ohm_m2": 16.6, "lowest_plasma_frequency_eV": 4.12, "highest_plasma_frequency_eV": 4.75, "resistivity_times_mean_free_path_along_best_axis_1e-16_ohm_m2": 12.7, "resistivity_times_mean_free_path_along_worst_axis_1e-16_ohm_m2": 19.6}, "ground_state": {"method": "r²SCAN", "program": "dft", "energy_above_hull_meV_per_atom": 4, "magnetic_order": "none"}, "notes_on_the_results": {"notes": ["The plasma frequency is 4.12 eV in the ab plane and 4.75 along c, with a root mean square of 4.34. On their own k-mesh, these sums have 0.34 states per eV and atom at the Fermi level.", "The resistivity times λ is 19.6 × 10⁻¹⁶ Ω m² in the ab plane and 12.7 along c, with a harmonic mean of 16.6."]}, "run_times": {"this_property": ["r²SCAN single point with band energies (10 atoms, 256 k-points, bands at 60 k-points): 14 s on 4 vCPUs (Intel Xeon).", "r²SCAN single point with band energies, 4 runs (10 atoms, 256 k-points): from 12 s (bands at 157 k-points) to 33 s (bands at 320 k-points) on 16 vCPUs (Intel Xeon), summing to 79 s.", "BoltzTraP2, band interpolation and Boltzmann transport, 3 runs (10 atoms, 8 bands): from 8 s (60 irreducible k-points) to 11 s (302 irreducible k-points) on 4 vCPUs (Intel Xeon), summing to 29 s.", "Together these used 24 vCPU-minutes."]}}